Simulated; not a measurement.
{"formula": "CuN4O10", "space_group": "P2_1/m", "property": "orbital make-up of the electronic states", "method": {"name": "r²SCAN+U+rVV10 (U = 3 eV on Cu), with Löwdin's projections of the states", "program": "our DFT code", "known_error": "In our tests on eleven compounds of Cr to Ni, VASP's U, which acts on other orbitals than our DFT code's, gave the d states 1 to 9 points more of the valence edge, in one made the lowest empty state another band's, and moved the d states' centre up by up to 0.4 eV and the anion's p down by up to 0.6 in the five where those were compared, while another choice of orbitals often changes a share by 10 to 60% of itself."}, "notes": ["Our DFT code projects the states on free atoms' orbitals, made orthogonal by Löwdin's method, and our own script averages over energy, so counts and shares are approximate.", "A shell's centre is the mean energy of the middle 80% of its filled states, over all its element's atoms, and its marks are the means around their 10% and 90% points. Its count includes its share of the bonds, so a formally empty shell has one too.", "What a shell has below the lowest energy that is counted, as in the 2s bands of N, O and F, is left out, so its count can be short.", "Energies are from the valence-band top, and states are counted down to −12 eV. A shell may have gaps between its marks, so its centre is a mean and needn't be a level. Weight in a distant band can pull a mark far out, and the centre too.", "The U lowers the filled states of the shell that it acts on and raises the empty ones, so these figures depend on its size.", "The shares of the highest filled and the lowest empty state are means over any states that are degenerate with them. Those within 0.3 eV can differ, since a flatter band nearby can outweigh that state.", "The rest of the states lies in shells that aren't named, such as most elements' outer s, or in no orbital, as between the atoms. Most metals' empty p shells aren't projected on, so their neighbours' counts and shares take in part of that weight.", "The remaining notes are on the crystal's structure and ground state.", "In our tests on ten oxides and oxychlorides of divalent Cu, the gap in r²SCAN with a U missed measured ones by 0.4 eV on average, and was from 1.0 too narrow to 0.4 too wide.", "r²SCAN+U+rVV10 can choose the wrong magnetic order, or give one to a crystal that really has none."], "caution": "The crystal's structure or ground state is in some doubt; see the notes after the results.", "values": {"filled_shells": {"Cu 3d": {"electrons_per_atom": 9.2, "centre_eV": -3.27, "lower_mark_eV": -5.2, "upper_mark_eV": -1.4}, "N 2p": {"electrons_per_atom": 1.9, "centre_eV": -8.0, "lower_mark_eV": -9.0, "upper_mark_eV": -6.3}, "O 2p": {"electrons_per_atom": 4.3, "centre_eV": -3.72, "lower_mark_eV": -8.9, "upper_mark_eV": -0.7}}, "shares_within_0.3_eV_of_the_valence_band_top_percent": {"O 2p": 86, "Cu 3d": 10, "N 2p": 2, "the rest": 2}, "shares_within_0.3_eV_of_the_conduction_band_bottom_percent": {"N 2p": 46, "O 2p": 40, "Cu 3d": 12, "the rest": 2}, "shares_of_the_highest_filled_state_percent": {"O 2p": 87, "Cu 3d": 9, "N 2p": 2, "the rest": 1}, "shares_of_the_lowest_empty_state_percent": {"Cu 3d": 33, "O 2p": 32, "N 2p": 32, "the rest": 3}}, "structure": {"cell": {"a": 4.619, "b": 11.009, "c": 6.884, "beta": 99.67}, "sites": [["Cu", "2a", 0, 0, 0], ["N", "2e", 0.1387, 0.25, 0.0655], ["N", "2e", 0.658, 0.25, 0.4279], ["N", "4f", 0.4889, 0.5607, 0.2855], ["O", "2e", 0.2645, 0.25, 0.9241], ["O", "2e", 0.881, 0.25, 0.5096], ["O", "4f", 0.0684, 0.1534, 0.1473], ["O", "4f", 0.2231, 0.5916, 0.2188], ["O", "4f", 0.3886, 0.519, 0.795], ["O", "4f", 0.386, 0.1144, 0.5648]], "relaxed_in": "r²SCAN+U+rVV10 (U = 3 eV on Cu)", "starting_structure": "a calculated one from the Open Quantum Materials Database"}, "ground_state": {"method": "r²SCAN+U+rVV10", "program": "our DFT code", "energy_above_hull_meV_per_atom": 17, "magnetic_order": "antiferromagnetic"}, "notes_on_the_results": {"notes": ["The remaining notes are on the crystal's structure and ground state.", "The electrons with a U may settle in several states, and this is the lowest that a search found in this cell."]}, "run_times": {"this_property": ["Our DFT code, r²SCAN+U+rVV10 single point with density of states (30 atoms, 72 k-points, 480-point k-mesh for the density of states, spin-polarised): 5.7 min on 16 vCPUs (Intel Xeon)."]}}